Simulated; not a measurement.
{"what": "Modifying a surface, as before an etch: O replaced by S, on bare bixbyite Y₂O₃(111)", "coverage": "9 exchanges in the cell, which is 4.6 per nm², or 9 for each (1×1) cell of the unreconstructed face", "series": "The coverage changes, through 1, 3, 6, 9, 12 and 18 in the cell.", "method": "Plane-wave PAW DFT in our DFT code, with a smooth cutoff centred on 570 eV, a Γ-centred 2×2 mesh, a dipole correction, and Gaussian smearing of 0.02 eV, extrapolated to zero. Slabs and gases were relaxed in r²SCAN+rVV10. RPBE, rev-vdW-DF2 and HSE06 are single points on the r²SCAN+rVV10 structures and lattice, and of those only rev-vdW-DF2 has dispersion. The cell keeps the untreated lattice, so a modified layer can be strained. Energies have no zero-point, thermal or spin–orbit terms, and none is a barrier. Each slab's energy had a search for lower electronic states, spin-polarised ones included (a lighter one in HSE06). Each gas is the lowest of a few shapes, in each functional's own lowest spin, which needn't be the measured ground state.", "starting_surface": "Y₄₈O₇₂, over 194.0 Å². The slab was cut from the bulk crystal, with 3 trilayers, of which the lowest is held. Its back is bare and relaxed.", "search": "Basin hopping with short anneals, on the learned potentials PET-MAD-XS and PET-MAD-S (1.6), which have no spin, tried 13,408 structures, with the added atoms on the surface, in its bonds and beneath it. From the lowest, 200 more were tried on another learned potential. The lowest structures at a neighbouring coverage (after a further search) were also tried here, first on a learned potential. The surface's own atoms could move, but none was added or lost beyond the exchange, which fixes only the net composition. A structure didn't count if a molecule had come off, if two like added atoms had bonded, if one lay among the held atoms, or if it stood over 6 Å above the starting top. DFT calculated 19 of them and relaxed 12, with PET-MAD-S choosing the optimiser's steps. The lowest in this cell needn't be the real surface's form, nor one that it can reach.", "known_errors": "This surface's values haven't been checked against measurements. On elemental metals, r²SCAN+rVV10 overbound 14 measured adatoms by a mean 12% of their bonds (0.41 eV), and RPBE erred by 5%. Against nine measured enthalpies of reactions among main-group gases, the bare electronic energies were off by a mean 2% (0.16 eV) in r²SCAN+rVV10, 8% in RPBE, 5% in rev-vdW-DF2 and 2% in HSE06. Against four of tungsten's fluorides, which also lack spin–orbit coupling, r²SCAN+rVV10 overbound by a mean 7% (0.9 eV). Removal energies haven't been checked against measurements, and aren't etch rates. They can jump by several eV between coverages, with how well the hole heals. Of about 1,600 whose remaining atoms another calculation also reached, a fifth were over 10% lower with the rest in its lowest known form. RPBE's removal energies can be far below the others'. In one test each on Si, TiN and HfO₂, relaxing the slabs in RPBE at its own volume raised them by 1, 5 and 19% (up to 0.65 eV), which closed under a fifth of that difference. A second search, twice as hard and from another seed, ended over 0.05 eV a cell above or below the first in 3 of 78 plain overlayers, and in 33 of 76 rebuilt layers. Those 33 differed by a median 3% of the mean reaction energy (0.04 eV), and four by over 10%. On the same structures and one k-point, VASP differed from our DFT code by a mean 0.7% in both 173 reaction energies (0.01 eV) and 100 removal energies (0.03 eV). Lower structures can still have been missed. A rebuilt layer's shift of levels depends on the structure that its search ended in, which all the methods share. In 76 such layers a second search moved it by a mean 22% (0.24 eV) in r²SCAN+rVV10, and by up to 2 eV, with a change of sign. It moved 78 plain overlayers' shifts by a mean 4%, and seven of those by 0.05 to 0.5 eV.", "lowest_structure_in_r²SCAN+rVV10": "Back bonds broken in the cell, besides those of the atoms that were exchanged: 3. Added atoms that lie beneath a neighbour: 1. Atoms other than H, N, O, S and halogens that lie over 1.2 Å from the starting places that they best match: 1 Y (up to 1.3 Å). New bonds among the surface's own atoms: 1 Y–O.", "reaction_energies_eV (negative is downhill)": [{"reaction": "O(surface) + H₂S(g) → S(surface) + H₂O(g)", "mean_from_the_starting_surface": {"r²SCAN+rVV10": 0.03, "RPBE": 0.12, "rev-vdW-DF2": 0.13, "HSE06": -0.04}, "methods_on_its_sign": "they disagree", "mean_from_6_to_9_in_the_cell": {"r²SCAN+rVV10": 0.25, "RPBE": 0.2, "rev-vdW-DF2": 0.31, "HSE06": 0.19}}, {"reaction": "O(surface) + 1/2 S₂(g) → S(surface) + 1/2 O₂(g)", "mean_from_the_starting_surface": {"r²SCAN+rVV10": 1.7, "RPBE": 1.71, "rev-vdW-DF2": 1.78, "HSE06": 1.64}, "methods_on_its_sign": "they agree"}], "the_modified_layer": {"about": "All in r²SCAN+rVV10, as means over each group. For the surface's own atoms, two numbers are the values before and after the modification. Bonds are judged by distance. A back bond joins two of the starting surface's atoms, other than H and terminal groups, and counts as broken once it's 25% longer or another atom has gone into it. ICOHP (more negative for a stronger covalent bond, and not a bond energy) and the bond order ICOBI come from our DFT code's own, still provisional projection, and compare only between bonds of the same elements. Bader's charges are left out where their basins are in doubt. Löwdin's depend on the projection, and show only trends.", "added_atoms": [{"atoms": "8 S, bonded to 3 Y", "height_over_those_Å": 1.39, "Bader_charge_e": -1.37, "Löwdin_charge_e": -0.59, "S–Y": {"length_Å": 2.681, "range_Å": [2.54, 2.91], "ICOHP_eV": -3.6, "ICOBI": 0.64}}, {"atoms": "1 S, bonded to 4 Y, with at least one of those over 0.6 Å above it", "height_over_those_Å": -0.53, "Bader_charge_e": -1.42, "Löwdin_charge_e": -0.57, "S–Y": {"length_Å": 2.779, "range_Å": [2.67, 2.88], "ICOHP_eV": -2.79, "ICOBI": 0.47}}], "lowest_and_highest_added_atom_over_the_starting_top_Å": [-1.78, 1.07], "mean_distance_to_the_nearest_like_added_atom_Å": {"S": 4.18}, "the_surface's_atoms": [{"atoms": "10 Y, bonded to 1 S of the added atoms", "rise_Å": 0.0, "Bader_charge_e": [2.19, 2.14], "change_of_Löwdin_charge_e": -0.1, "back_bonds_an_atom": {"before": 5.3, "kept": 4.1, "broken": 0.1, "lost_in_the_exchange": 1.1}, "kept_back_bonds": {"to": "O", "length_Å": [2.271, 2.226], "ICOHP_eV": [-3.69, -3.98], "ICOBI": [0.503, 0.534]}}, {"atoms": "4 Y, bonded to 2 S of the added atoms", "rise_Å": 0.15, "Bader_charge_e": [2.19, 2.1], "change_of_Löwdin_charge_e": -0.18, "back_bonds_an_atom": {"before": 5.0, "kept": 3.0, "lost_in_the_exchange": 2.0, "new": {"O": 0.2}}, "kept_back_bonds": {"to": "O", "length_Å": [2.248, 2.252], "ICOHP_eV": [-3.84, -3.74], "ICOBI": [0.531, 0.508]}}, {"atoms": "2 Y, bonded to 3 S of the added atoms", "rise_Å": 0.69, "Bader_charge_e": [2.21, 2.07], "change_of_Löwdin_charge_e": -0.19, "back_bonds_an_atom": {"before": 6.0, "kept": 2.0, "broken": 1.0, "lost_in_the_exchange": 3.0}, "kept_back_bonds": {"to": "O", "length_Å": [2.302, 2.226], "ICOHP_eV": [-3.49, -4.09], "ICOBI": [0.465, 0.571]}}, {"atoms": "1 Y, bonded to 4 S of the added atoms", "rise_Å": 0.54, "Bader_charge_e": [2.18, 2.08], "change_of_Löwdin_charge_e": -0.28, "back_bonds_an_atom": {"before": 5.0, "kept": 2.0, "lost_in_the_exchange": 3.0}, "kept_back_bonds": {"to": "O", "length_Å": [2.28, 2.268], "ICOHP_eV": [-3.64, -3.59], "ICOBI": [0.469, 0.483]}}], "broken_back_bonds_in_the_cell": 3}, "levels_eV": {"about": "The edges are the highest filled and lowest empty levels on the mesh, from the vacuum over the top face. The whole slab's are often states of its untreated back, so the upper half's take only levels with a third or more of their weight above about the starting slab's middle, and can jump by 1 eV or more as a level crosses that share. They are a thin slab's, which may be surface states, and aren't the bulk's ionisation energy or electron affinity.", "edges": {"r²SCAN+rVV10": {"before": {"whole_slab": [-5.7, -2.19], "upper_half": [-5.7, -2.19]}, "after": {"whole_slab": [-6.66, -4.03], "upper_half": [-6.66, -3.46]}}, "HSE06": {"before": {"whole_slab": [-6.37, -1.99], "upper_half": [-6.37, -1.99]}, "after": {"whole_slab": [-7.09, -3.87], "upper_half": [-7.09, -3.19]}}}, "rise_of_the_vacuum_level_over_the_held_atoms'_potential": {"r²SCAN+rVV10": 1.9, "RPBE": 1.86, "rev-vdW-DF2": 1.75, "HSE06": 1.94}}, "other_structures": {"others_that_r²SCAN+rVV10_relaxed_to_within_0.01_to_0.2_eV_a_cell": 5, "some_with_other_sites_or_bonds (which needn't be the next lowest)": [{"r²SCAN+rVV10_energy_above_this_one_eV_a_cell": 0.9, "added_atoms": "9 S bonded to 3 Y. Broken bonds of the surface's own: 0."}]}, "structure": {"about": "Relaxed in r²SCAN+rVV10, in Cartesian Å, and without its 46 deepest atoms.", "cell": [[14.966, 0.0, 0.0], [-7.483, 12.961, 0.0], [0.0, 0.0, 28.0]], "added": ["S -0.67 2.44 11.10", "S -5.41 11.38 11.09", "S 1.83 5.56 10.98", "S 1.98 11.74 10.86", "S 3.69 1.83 10.71", "S 8.92 5.17 10.69", "S 5.34 8.22 10.20", "S -2.05 7.65 9.74", "S 1.05 0.88 8.26"], "others": ["Y 0.05 0.02 10.58", "O 5.83 11.96 10.00", "Y 1.72 3.29 9.68", "O -1.91 12.17 9.46", "O 7.29 2.12 9.46", "O 5.65 5.23 9.38", "Y 3.90 12.88 9.38", "Y 7.27 6.55 9.24", "Y 0.14 12.92 9.20", "Y 5.42 3.16 9.20", "Y 9.36 9.64 9.17", "Y 3.70 6.24 9.16", "Y 9.27 2.98 9.15", "Y 10.90 6.06 9.12", "Y -3.93 12.72 9.08", "Y 0.18 6.35 9.06", "O 11.33 3.96 8.98", "Y 2.13 9.77 8.93", "Y -1.80 10.15 8.85", "Y -1.74 3.04 8.72", "Y 5.78 10.23 8.71", "O 1.88 7.59 8.59", "O 9.33 7.56 8.55", "O 0.26 10.66 8.46", "O 9.62 0.92 8.41", "O 0.13 4.28 8.35", "O 3.28 4.16 8.34", "O -3.95 10.53 8.25", "O 3.79 11.08 8.22", "O 12.56 1.16 7.96", "O 7.80 10.27 7.93", "O 9.16 3.43 7.05", "O 7.33 6.33 7.05", "O 5.72 3.17 7.00", "O 11.28 6.20 6.90", "O 3.96 6.65 6.89", "O 7.22 0.05 6.86", "O 3.98 0.00 6.78", "O -0.19 6.61 6.76", "O -1.72 9.83 6.65", "O 2.03 9.55 6.60", "O 5.44 9.50 6.58", "O -1.94 3.56 6.49", "Y 9.32 7.26 6.25", "Y 1.90 7.33 6.24", "Y 9.11 1.19 6.24", "Y 3.91 4.43 6.23", "Y 0.30 10.93 6.19", "Y -2.12 7.68 6.19", "Y 0.05 4.37 6.03", "Y -3.72 10.78 6.01", "Y 3.73 10.83 5.97", "Y 7.41 4.30 5.97", "Y 10.99 4.17 5.86", "Y 13.11 1.39 5.85", "Y 5.61 1.28 5.84", "Y 5.78 7.42 5.82", "Y 7.25 10.61 5.78", "Y 2.13 0.88 5.78", "O 5.58 12.15 5.45", "O -5.77 11.64 5.42", "O 0.32 2.14 5.42", "O -4.07 8.64 5.41", "O 2.01 5.17 5.36", "O 2.04 12.16 5.34"]}, "beyond_DFT": {"method": "The RPA is exact exchange and the random-phase approximation's correlation on PBEsol's orbitals, in our DFT code, as single points without spin on the r²SCAN+rVV10 structures, and rSE adds renormalised single excitations. The slabs have one shifted k-point, or 2×2 where that needed a large correction, and 10 Å or more of vacuum, and the response a cutoff of 200 eV, with our DFT code's own corrections for the mesh and that cutoff. A 2×2 mesh moved three such energies by at most 2%, and six with large corrections by 1 to 22% (about 0.02 eV at most). 400 eV moved three on Si(100) by about 1%. These values haven't been checked against measurements.", "k_mesh": "1×1", "reaction": "O(surface) + H₂S(g) → S(surface) + H₂O(g)", "mean_from_the_starting_surface_eV": {"RPA": 0.1, "RPA+rSE": 0.27}, "doubts": ["rSE may overbind on a metal with an empty d shell: against 13 measured adsorptions on TiO₂ it did so by a mean 29% (0.23 eV), where the plain RPA erred by 8%."]}, "run_times": ["r²SCAN+rVV10 relaxation of the starting surface in our DFT code, with other functionals' single points (120 atoms): 1,367 s on 16 vCPUs (Intel Xeon).", "r²SCAN+rVV10 relaxations of a gas in our DFT code, with other functionals' single points, 4 runs (2 to 3 atoms): 143 to 800 s each on 8 vCPUs (AMD EPYC).", "relaxations with the treatment undone, on the learned potential PET-MAD-S (1.6): 158 s on 16 vCPUs (Intel Xeon 6975P-C).", "HSE06 single points in our DFT code, from r²SCAN+rVV10's states (120 atoms): 60 s on one H200.", "basin hopping on the learned potentials PET-MAD-XS and PET-MAD-S (1.6), 3 runs (120 atoms): 2,296 to 3,153 s each on 16 vCPUs (AMD EPYC, Intel Xeon).", "random changes to structures, with no calculation: 8 s on 4 vCPUs (AMD EPYC).", "relaxations with a learned potential, and not DFT, 2 runs (120 atoms): 2 to 19 s each on one shared H100.", "r²SCAN+rVV10 relaxations of a coverage's candidates in our DFT code, with other functionals' single points (120 atoms): 6,248 s on 16 vCPUs (AMD EPYC 9755).", "HSE06 single points in our DFT code, from r²SCAN+rVV10's states (120 atoms): 73 s on one H100.", "the RPA on PBEsol's orbitals, in our DFT code, 4 runs (3 to 120 atoms): 13 to 104 s each on one H100."]}